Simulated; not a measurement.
{"formula": "CuCdGaS3", "space_group": "Cm", "property": "band gap under pressure", "method": {"name": "r²SCAN, from cells of slightly less and more volume with the shape and atoms relaxed, at 0 K", "program": "dft", "known_error": "In our tests of r²SCAN on nine mostly stiff crystals without moments, the gap's dE/d ln V was on average 1.0 eV from the measured one and its dE/dP 7 meV per GPa, though a soft crystal's error per GPa can be many times that."}, "notes": ["The remaining notes are on the crystal's structure and ground state.", "r²SCAN puts Cu's and Ag's filled d levels too high, so such a compound's gap is typically 0.6 to 1.1 eV too narrow, and can close."], "structure": {"cell": {"a": 12.859, "b": 3.847, "c": 5.548, "beta": 115.39}, "sites": [["Cu", "2a", 0, 0, 0], ["Cd", "2a", 0.3315, 0, 0.3166], ["Ga", "2a", 0.6579, 0, 0.6318], ["S", "2a", 0.1497, 0, 0.87], ["S", "2a", 0.5075, 0, 0.2279], ["S", "2a", 0.8307, 0, 0.6121]], "relaxed_in": "r²SCAN", "starting_structure": "a calculated one, made by putting other elements into a structure from the Materials Project or the Crystallography Open Database and relaxing it with the learned potential PET-OMat"}, "values": {"gap_slope_with_pressure_meV_per_GPa": 53.4, "gap_slope_with_log_volume_eV": -3.97, "least_direct_gap_slope_with_log_volume_eV": -3.97, "hydrostatic_bulk_modulus_GPa": 74.3}, "ground_state": {"method": "r²SCAN", "program": "dft", "energy_above_hull_meV_per_atom": 28, "band_gap_eV": 0.57, "magnetic_order": "none"}, "notes_on_the_results": {"notes": ["With 2% less and more volume (steps of 0.02 in ln V), and the shape and atoms relaxed, the pressure changes by +1.56 and −1.42 GPa, which is a bulk modulus of 74.3 GPa. Each 1% of volume changes a by 0.33%, b by 0.37% and c by 0.31%, and the angles too.", "The r²SCAN gap changes by +80 meV when squeezed and by −78 meV when stretched, so dE/d ln V is −3.97 eV and dE/dP is 53.4 meV per GPa.", "The gap stays direct, so the least direct gap has nearly the same slope."]}, "run_times": {"this_property": ["r²SCAN relaxation in a fixed cell, 7 runs (6 atoms, 320 k-points): from 9 s (2 steps) to 18 s (4 steps) on 16 vCPUs (AMD EPYC), summing to 98 s.", "r²SCAN single point with band energies, 3 runs (6 atoms, bands at 62 k-points): from 16 s (192 k-points) to 18 s (200 k-points) on 4 vCPUs (AMD EPYC), summing to 50 s.", "Together these used 29 vCPU-minutes."]}}